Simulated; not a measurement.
{"material": "bilayer SnPHO₃", "family": "bilayers of layered halides, oxides and other crystals", "design": {"layer": "SnPHO3"}, "joint": "bilayer SnPHO₃", "method": "Two layers in vacuum, at 0 K, with their atoms and lattice relaxed in r²SCAN+rVV10 (PAW, 500 eV, and 700 eV for the lattice). They are also pressed up to 1.2 Å closer and relaxed again, and the lower minimum is kept. Stiffnesses are those between the layers' centres of mass, with each plane of atoms free to move as a whole, and that for shear is the mean of two directions. The parted layers keep the joint's lattice. Where a crystal has two unlike gaps that alternate, only one is calculated. Band gaps are found on a k-mesh, where any spin–orbit shift is r²SCAN's, and any shift to HSE06 is interpolated from a mesh that may be coarser. Energies and forces have no spin–orbit coupling or dipole correction. No other stacking, magnetic order or charge-density wave is sought.", "check_against_measurements": {"summary": "The gap was compared with those of 43 bulk crystals (Crystallography Open Database), 36 of them with halogens outermost. On the 40 that gave a value it was 0.02 Å too wide on average, and 0.11 Å off in a change between two of them, against 1.0 Å for predicting none. Only three had gaps under 2 Å, which came out about 0.16 Å too narrow, and without them the error is 0.09 Å against 0.46. All but one had at most 8 atoms in a layer's cell, as only half of the list does. The comparison leaves out hydroxides, which are unchecked, and five layers with pnictogens outermost that had been compared earlier, one of which was 1.1 Å wider than its bulk crystal. The stiffnesses were compared with 13 crystals' each, nearly all from a bulk crystal's elastic constants or vibrations, which needn't be a bilayer's. A change in the shear stiffness was off by a factor of 2.3, against 2.7 for predicting none, and one in the normal stiffness by a factor of 2.6, which is no better than predicting none. Without that same pnictogen the factors are 1.5 and 1.9. The work of separation is unchecked.", "properties": {"gap between the layers": {"bar": "met", "least_change_taken_as_resolved": "0.35 Å"}}, "failed": {"normal stiffness": "an error in a change of 0.96 in the logarithm, against a bar of 0.25 and 0.88 for predicting no change"}}, "start": "The layers began as they lie in a measured crystal, of space group 9 (the Crystallography Open Database's entry 4328407; Huang et al., Inorganic Chemistry, 2012). Their gap began at 1.94 Å. Once relaxed, they were pressed 1.1 Å closer and relaxed again, which led to the same energy, within 0.002 J/m².", "spins": "The calculation has no spin polarisation.", "k_mesh": [12, 9], "values": {"normal_stiffness_GPa_per_nm": 67.3, "breathing_mode_per_cm": 39.6, "breathing_mode_share_of_rigid_motion": 0.99, "shear_stiffness_GPa_per_nm": 45.6, "shear_modes_per_cm": [29.1, 35.2], "gap_between_outermost_nuclei_angstrom": 1.465, "nearest_atoms": "H–H", "nearest_distance_angstrom": 2.73, "work_of_separation_J_per_m2": 0.333, "rigid_pull_angstrom_and_J_per_m2": [[-0.36, 0.0761], [-0.18, 0.0156], [0.0, 0.0], [0.18, 0.0106], [0.36, 0.0355], [0.54, 0.0669], [0.72, 0.1001], [0.9, 0.1322], [1.08, 0.1617]], "one_layer_as_it_lies_in_the_joint": {"method": "HSE06 plus r²SCAN's spin–orbit shift", "band_gap_eV": 5.22}, "bilayer": {"method": "HSE06 plus r²SCAN's spin–orbit shift", "band_gap_eV": 4.71}}, "structure_before_relaxing": {"lattice_angstrom": [[4.682, 0.0, 0.0], [-1.045, 6.0698, 0.0], [0.0, 0.0, 25.92]], "symbols": ["Sn", "O", "O", "O", "P", "P", "O", "O", "H", "H", "O", "Sn", "Sn", "O", "O", "O", "P", "P", "O", "O", "H", "H", "O", "Sn"], "positions_angstrom": [[1.818, 3.035, 11.288], [0.725, 3.204, 9.483], [0.213, 4.349, 11.981], [2.837, 4.793, 10.575], [-0.09, 2.354, 8.505], [-0.612, 5.389, 11.241], [0.735, 1.314, 7.766], [3.36, 1.758, 9.172], [-0.476, 3.258, 7.754], [0.046, 0.223, 11.992], [1.247, 0.169, 10.263], [2.341, 0.0, 8.458], [0.0, 0.0, 17.462], [3.588, 0.169, 15.657], [3.076, 1.314, 18.154], [1.019, 1.758, 16.748], [1.729, 5.389, 14.679], [2.251, 2.354, 17.415], [2.554, 4.349, 13.939], [0.496, 4.793, 15.345], [2.387, 0.223, 13.928], [1.865, 3.258, 18.166], [3.066, 3.204, 16.437], [-0.522, 3.035, 14.632]], "layer": [0, 0, 0, 0, 0, 0, 0, 0, 0, 0, 0, 0, 1, 1, 1, 1, 1, 1, 1, 1, 1, 1, 1, 1]}, "structure": {"lattice_angstrom": [[4.6106, 0.069, 0.0], [-0.9398, 5.9735, 0.0], [0.0, 0.0, 25.92]], "symbols": ["Sn", "O", "O", "O", "P", "P", "O", "O", "H", "H", "O", "Sn", "Sn", "O", "O", "O", "P", "P", "O", "O", "H", "H", "O", "Sn"], "positions_angstrom": [[1.9, 2.979, 11.324], [0.754, 3.196, 9.54], [0.298, 4.285, 12.05], [2.86, 4.762, 10.597], [-0.038, 2.332, 8.562], [-0.522, 5.32, 11.281], [0.793, 1.313, 7.793], [3.354, 1.76, 9.257], [-0.538, 3.234, 7.611], [-0.051, 0.27, 12.227], [1.232, 0.184, 10.302], [2.356, -0.009, 8.521], [0.051, -0.043, 17.399], [3.537, 0.219, 15.618], [3.098, 1.348, 18.127], [1.048, 1.725, 16.663], [1.783, 5.355, 14.639], [2.268, 2.367, 17.358], [2.604, 4.32, 13.87], [0.555, 4.727, 15.323], [2.254, 0.305, 13.693], [1.767, 3.268, 18.309], [3.06, 3.231, 16.38], [-0.405, 2.944, 14.596]], "layer": [0, 0, 0, 0, 0, 0, 0, 0, 0, 0, 0, 0, 1, 1, 1, 1, 1, 1, 1, 1, 1, 1, 1, 1]}, "run_times": ["r²SCAN+rVV10 relaxation of the lattice in the DFT code, 2 runs (24 atoms): 954 to 1,702 s each on 16 vCPUs (AMD EPYC, Intel Xeon).", "r²SCAN+rVV10 relaxation, 3 runs (12 to 24 atoms): 65 to 436 s each on 16 vCPUs (AMD EPYC, Intel Xeon).", "r²SCAN+rVV10 single points, 19 runs (24 atoms): 88 to 1,060 s each on 16 vCPUs (AMD EPYC, Intel Xeon).", "r²SCAN+rVV10 band edges, 4 runs (12 to 24 atoms): 18 to 72 s each on 16 vCPUs (AMD EPYC, Intel Xeon).", "r²SCAN spin–orbit band edges (12 atoms): 142 s on 16 vCPUs (AMD EPYC).", "HSE06 band edges, 2 runs (12 to 24 atoms): 652 to 1,421 s each on 16 vCPUs (AMD EPYC, Intel Xeon).", "r²SCAN spin–orbit band edges (24 atoms): 635 s on 60 vCPUs (Intel Xeon)."]}